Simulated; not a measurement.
{"formula": "CuCrS2", "space_group": "R3m", "property": "effective masses", "method": {"name": "r²SCAN without spin–orbit coupling or phonons, as the bare bands' conductivity masses, averaged over each edge's carriers at 300 K", "program": "The DFT code and BoltzTraP2 26.3.1", "known_error": "We have no test on magnets, whose masses depend strongly on the functional."}, "notes": ["A carrier's mass is the harmonic mean over directions.", "The distance to the next band is the least at one k-point, among the states within 0.1 eV of the edge.", "Spin–orbit coupling splits a degenerate valence top, and can make the holes' density-of-states mass lighter.", "The moments are held in their order, which a real crystal may have lost at 300 K. Another order, even of nearly the same energy, can halve or double a heavy mass.", "The remaining notes are on the crystal's structure and ground state.", "r²SCAN can choose the wrong magnetic order, or give one to a crystal that really has none."], "caution": "Some of these results are doubtful; see the notes after them.", "structure": {"cell": {"a": 3.513, "c": 18.343}, "sites": [["Cu", "3a", 0, 0, 0], ["Cr", "3a", 0, 0, 0.1466], ["S", "3a", 0, 0, 0.4007], ["S", "3a", 0, 0, 0.8807]], "relaxed_in": "r²SCAN", "starting_structure": "a measured one from the Crystallography Open Database"}, "values": {"electron_mass_mₑ": 2.4, "electron_masses_by_direction_mₑ": {"in the ab plane": 1.6, "along c": 44}, "electron_density_of_states_mass_mₑ": 8.8, "effective_density_of_conduction_states_at_300_K_per_cm3": 6.5e+20, "distance_to_the_next_conduction_band_of_its_spin_eV": 0.5, "hole_mass_mₑ": 1.3, "hole_masses_by_direction_mₑ": {"in the ab plane": 1.5, "along c": 0.91}, "hole_density_of_states_mass_mₑ": 1.8, "effective_density_of_valence_states_at_300_K_per_cm3": 6e+19, "distance_to_the_next_valence_band_of_its_spin_eV": 0.0}, "ground_state": {"method": "r²SCAN", "program": "dft", "energy_above_hull_meV_per_atom": 10, "magnetic_order": "antiferromagnetic"}, "notes_on_the_results": {"notes": ["Two bands of one spin meet at the valence top.", "The gap of these bands, 0.85 eV, is well under HSE06's, 1.54, but HSE06 can overstate the gaps of such compounds, so either may be the nearer.", "The magnetic cell is twice as large as the crystal's primitive cell. That folds the bands, so the next band can be the same one, brought from another wavevector.", "The remaining notes are on the crystal's structure and ground state.", "Learned potentials relaxed some other structures of this formula and put them higher, and DFT didn't calculate them, so one may still be lower.", "Without a U, the gap in r²SCAN of a compound with moments on an open d shell can be several times too narrow."]}, "run_times": {"this_property": ["r²SCAN single point with band energies, 7 runs (8 atoms, 800 k-points, spin-polarised): from 26 s (bands at 1 k-point) to 60 s (bands at 320 k-points) on 16 vCPUs, summing to 5.0 min.", "BoltzTraP2, band interpolation and Boltzmann transport (8 atoms, 12 bands, 551 irreducible k-points): 32 s on 4 vCPUs (AMD EPYC).", "Together these used 82 vCPU-minutes."]}}